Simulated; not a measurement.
{"formula": "Ti6Mn5Si", "space_group": "Pmmn", "property": "electric field gradients and quadrupole couplings", "method": {"name": "r²SCAN", "program": "dft", "known_error": "In our tests on 74 crystals, none a known magnet or with a U, 83 quadrupole couplings lay typically 10% from the measured ones, but small ones can be far off, and in four salts with nearly degenerate d orbitals Fe's Mössbauer splittings were mostly 1.6 to 3 times too large."}, "notes": ["The gradients are for atoms at rest. Vzz is the tensor's principal value of largest size. A coupling is the size of eQVzz/h, for the isotope's tabulated quadrupole moment Q (Stone, IAEA, INDC(NDS)-0833, 2021). A site's number counts its element's sites in the structure's order.", "The gradients are those of the magnetic state, whose order, uneven filling of the orbitals or slight distortion can give a site a gradient or an asymmetry that the structure's symmetry forbids. Where it makes a site's atoms differ, the largest is given. An NQR line leaves out the hyperfine field of that order, which would split it.", "The remaining notes are on the crystal's structure and ground state.", "r²SCAN can give a metal moments that are too large, or that the real one lacks, and can choose the wrong order."], "caution": "Some of these results are doubtful; see the notes after them.", "values": {"sites": {"Ti1": {"Vzz_1e21_V_per_m2": -1.38, "asymmetry": 0.5, "isotope": "49Ti", "quadrupole_coupling_size_MHz": 8.23, "highest_NQR_line_MHz": 1.72}, "Ti2": {"Vzz_1e21_V_per_m2": 1.65, "asymmetry": 0.7, "isotope": "49Ti", "quadrupole_coupling_size_MHz": 9.84, "highest_NQR_line_MHz": 2.0}, "Ti3": {"Vzz_1e21_V_per_m2": -1.48, "asymmetry": 0.8, "isotope": "49Ti", "quadrupole_coupling_size_MHz": 8.85, "highest_NQR_line_MHz": 1.77}, "Mn1": {"Vzz_1e21_V_per_m2": 4.78, "asymmetry": 0.16, "Vzz_axis": "along b", "isotope": "55Mn", "quadrupole_coupling_size_MHz": 38.1, "highest_NQR_line_MHz": 11.4}, "Mn2": {"Vzz_1e21_V_per_m2": -2.1, "asymmetry": 0.15, "Vzz_axis": "along b", "isotope": "55Mn", "quadrupole_coupling_size_MHz": 16.8, "highest_NQR_line_MHz": 5.01}, "Mn3": {"Vzz_1e21_V_per_m2": 0.56, "asymmetry": 0.51, "Vzz_axis": "along c", "isotope": "55Mn", "quadrupole_coupling_size_MHz": 4.43, "highest_NQR_line_MHz": 1.27}, "Mn4": {"Vzz_1e21_V_per_m2": 0.59, "asymmetry": 0.47, "Vzz_axis": "along c", "isotope": "55Mn", "quadrupole_coupling_size_MHz": 4.72, "highest_NQR_line_MHz": 1.36}, "Mn5": {"Vzz_1e21_V_per_m2": 1.24, "asymmetry": 0.36, "Vzz_axis": "along b", "isotope": "55Mn", "quadrupole_coupling_size_MHz": 9.87, "highest_NQR_line_MHz": 2.89}, "Si": {"Vzz_1e21_V_per_m2": 0.61, "asymmetry": 0.8}}}, "structure": {"origin_choice": 2, "cell": {"a": 4.256, "b": 6.036, "c": 12.826}, "sites": [["Ti", "4e", 0.25, 0.0052, 0.0895], ["Ti", "4e", 0.25, 0.0069, 0.4241], ["Ti", "4e", 0.25, 0.5138, 0.7401], ["Mn", "2a", 0.25, 0.25, 0.2523], ["Mn", "2a", 0.25, 0.25, 0.5898], ["Mn", "2a", 0.25, 0.25, 0.9201], ["Mn", "2b", 0.25, 0.75, 0.5822], ["Mn", "2b", 0.25, 0.75, 0.9215], ["Si", "2b", 0.25, 0.75, 0.2598]], "relaxed_in": "r²SCAN", "starting_structure": "a calculated one from the Alexandria database"}, "ground_state": {"method": "r²SCAN", "program": "dft", "energy_above_hull_meV_per_atom": 48, "magnetic_order": "antiferromagnetic"}, "notes_on_the_results": {"notes": ["By Löwdin's projections, Mn1's d orbitals hold 6.04 electrons, and dxy + dx²−y² − (dxz + dyz)/2 − dz² is +0.13, with z along the axis of Vzz; Mn2's d orbitals hold 6.04 electrons, and dxy + dx²−y² − (dxz + dyz)/2 − dz² is −0.05, with z along the axis of Vzz; Mn5's d orbitals hold 5.84 electrons, and dxy + dx²−y² − (dxz + dyz)/2 − dz² is −0.01, with z along the axis of Vzz. These counts move charge from anions to cations, so they compare only between sites with like neighbours, and to about 0.03 electron. A positive imbalance makes Vzz more positive, but uneven p orbitals, which aren't counted, often outweigh it.", "At Ti1, Ti2, Ti3 and Si, a coarser mesh of k-points may change the gradient by up to a quarter, or by 0.04 × 10²¹ V/m² where it is small.", "Where the asymmetry is near 1, Vzz's sign and axis say little.", "The remaining notes are on the crystal's structure and ground state.", "The crystal's relaxation began in space group Immm with 12 atoms in the primitive cell, and didn't keep that symmetry.", "Against the structure on which the magnetic orders were first compared, the lowest one's relaxation shifts atoms by up to 0.13 Å."]}, "run_times": {"this_property": ["r²SCAN single point with electric field gradients, 2 runs (48 atoms, spin-polarised): 2.1 min (80 k-points) and 7.4 min (196 k-points) on 16 vCPUs (AMD EPYC).", "r²SCAN single point (48 atoms, 128 k-points, spin-polarised): 6.5 min on 16 vCPUs (AMD EPYC).", "Together these used 4.3 vCPU-hours."]}}